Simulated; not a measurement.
{"formula": "Ni6Pt5Ge", "space_group": "Immm", "property": "plasma frequency and Fermi velocity", "method": {"name": "r²SCAN", "program": "The DFT code and BoltzTraP2 26.3.1", "known_error": "In our tests on 28 metals, its plasma frequencies missed the measured ones by 13% in the median and were mostly too high, most of all in the magnets Fe and FeSn, at 1.7 and 2.6 times the measured."}, "notes": ["BoltzTraP2 interpolated the bands from 1513 irreducible k-points. The sums over the Fermi surface are at 300 K, without spin–orbit coupling. The plasma frequency is Drude's, unscreened. All electrons are taken to have one mean free path λ, which isn't calculated. Correlations that make electrons heavier are left out.", "These are the figures of the magnetic order that is given, and can change much with that order.", "The remaining notes are on the crystal's structure and ground state.", "r²SCAN can give a metal moments that are too large, or that the real one lacks, and can choose the wrong order."], "values": {"plasma_frequency_eV": 4.31, "rms_fermi_velocity_1e5_m_per_s": 2.89, "resistivity_times_mean_free_path_1e-16_ohm_m2": 10.9, "lowest_plasma_frequency_eV": 4.31, "highest_plasma_frequency_eV": 4.32, "resistivity_times_mean_free_path_along_best_axis_1e-16_ohm_m2": 9.53, "resistivity_times_mean_free_path_along_worst_axis_1e-16_ohm_m2": 12.0, "spin_polarisation_of_current_percent": 55}, "structure": {"cell": {"a": 3.772, "b": 7.339, "c": 11.24}, "sites": [["Ni", "4g", 0, 0.243, 0], ["Ni", "8l", 0, 0.2509, 0.3336], ["Pt", "2b", 0, 0.5, 0.5], ["Pt", "4i", 0, 0, 0.1696], ["Pt", "4j", 0.5, 0, 0.3433], ["Ge", "2c", 0.5, 0.5, 0]], "relaxed_in": "r²SCAN", "starting_structure": "a calculated one from the Alexandria database"}, "ground_state": {"method": "r²SCAN", "program": "dft", "energy_above_hull_meV_per_atom": 37, "magnetic_order": "ferromagnetic"}, "notes_on_the_results": {"notes": ["The plasma frequency is 4.32 eV along b, 4.31 along c and 4.31 along a, with a root mean square of 4.31.", "The resistivity times λ is 9.53 × 10⁻¹⁶ Ω m² along b, 11.6 along a and 12.0 along c, with a harmonic mean of 10.9.", "The mean plasma frequency is 3.80 eV for the majority spin and 2.05 eV for the minority spin, which add in squares. In these sums the two spins have 0.17 and 0.93 states per eV and atom, with root-mean-square velocities of 6.49 and 1.49 × 10⁵ m/s. With one relaxation time, the current's spin polarisation is 55%, in favour of the majority spin."]}, "run_times": {"this_property": ["r²SCAN single point with band energies, 11 runs (12 atoms, 675 k-points, spin-polarised): from 35 s (bands at 98 k-points) to 66 s (bands at 320 k-points) on 16 vCPUs (AMD EPYC), summing to 9.7 min.", "BoltzTraP2, band interpolation and Boltzmann transport, 4 runs (12 atoms, 19 bands): from 16 s (98 irreducible k-points) to 29 s (1,513 irreducible k-points) on 4 vCPUs (AMD EPYC), summing to 79 s.", "Together these used 2.7 vCPU-hours."]}}